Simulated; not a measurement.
{"formula": "BeO", "space_group": "I4/m", "property": "electric field gradients and quadrupole couplings", "method": {"name": "r²SCAN", "program": "dft", "known_error": "In our tests on 74 crystals, 83 quadrupole couplings of various elements lay typically 10% from the measured ones, and within 25% four times in five, though small ones can be far off."}, "notes": ["The gradients are for atoms at rest. Vzz is the tensor's principal value of largest size. A coupling is the size of eQVzz/h, for the isotope's tabulated quadrupole moment Q (Stone, IAEA, INDC(NDS)-0833, 2021).", "The remaining notes are on the crystal's structure and ground state.", "The gap in r²SCAN is typically 20 to 30% too narrow, by our tests."], "caution": "Some of these results are doubtful; see the notes after them.", "values": {"sites": {"Be": {"Vzz_1e21_V_per_m2": -0.25, "asymmetry": 0.99, "isotope": "9Be", "quadrupole_coupling_size_MHz": 0.316, "highest_NQR_line_MHz": 0.182}, "O": {"Vzz_1e21_V_per_m2": -1.91, "asymmetry": 0.77, "Vzz_axis": "at right angles to c", "isotope": "17O", "quadrupole_coupling_size_MHz": 1.18, "highest_NQR_line_MHz": 0.324}}}, "measured": ["Measured on BeO (P63mc): quadrupole coupling 0.0394 MHz (for Be, for ⁹Be, by nuclear magnetic resonance, on a single crystal)."], "structure": {"cell": {"a": 6.786, "c": 2.763}, "sites": [["Be", "8h", 0.1292, 0.2959, 0], ["O", "8h", 0.1035, 0.718, 0]], "relaxed_in": "r²SCAN", "starting_structure": "a calculated one from the Alexandria database"}, "ground_state": {"method": "r²SCAN", "program": "dft", "energy_above_hull_meV_per_atom": 104, "magnetic_order": "none"}, "notes_on_the_results": {"notes": ["By Löwdin's projections, O's p orbital along the axis of Vzz holds 1.71 electrons, and the two across it 1.66 each on average. These counts move charge from anions to cations, so they compare only between sites with like neighbours, and to about 0.03 electron. In our tests an imbalance of under 0.2 electron followed the gradient poorly.", "Where the asymmetry is near 1, Vzz's sign and axis say little.", "The remaining notes are on the crystal's structure and ground state.", "The crystal lies 104 meV per atom above another structure of this formula, a measured one (COD 9008861) in space group P6_3mc."]}, "run_times": {"this_property": ["r²SCAN single point with electric field gradients (8 atoms, 648 k-points): 3 s on 4 vCPUs (AMD EPYC).", "r²SCAN single point (8 atoms, 648 k-points): 5 s on 4 vCPUs (AMD EPYC).", "Together these used 32 vCPU-seconds."]}}